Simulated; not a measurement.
{"formula": "Zr5Ge2Si2", "space_group": "Cmce", "property": "relaxed structure and formation energy", "method": {"name": "r²SCAN", "program": "dft", "known_error": "On alloys and other crystals with few anions or none in our tests, it missed measured formation enthalpies by 0.05 eV per atom and volumes by 1.5% on average. Its competing phases and elements may have used any of our builds. Put on one zero, their energies agreed within 0.13 meV per atom in nine of ten, but about one magnetic run in fifty ended in another state."}, "notes": ["A learned potential took the relaxation's first steps, and DFT finished it. No distortion of lower symmetry was looked for, except any that an order of spins or orbitals brings, so the crystal may be unstable against one.", "The hull is built from a list of measured and predicted phases of these elements, in the same method. Most of those were relaxed by a learned potential and then loosely by DFT, which in a few left the potential's cell as it was.", "In our tests the cohesive energies of 22 transition metals missed by 0.4 eV per atom on average, and a compound carries its elements' errors in proportion.", "The states at the Fermi level are averaged over about 0.1 eV.", "A label such as Zr1 counts that element's sites, in the structure's order.", "The formation energy is relative to ω-Zr (lower in r²SCAN than its usual form), diamond Ge and diamond Si.", "Our list of phases has no other structure of this formula, so none was compared."], "caution": "Some of these results are doubtful; see the notes after them.", "values": {"formation_energy_eV_per_atom": -0.911, "energy_above_hull_meV_per_atom": 25, "cohesive_energy_eV_per_atom": 5.97, "band_gap_eV": 0.0, "states_at_fermi_level_per_eV_per_atom": 0.62, "unenhanced_sommerfeld_coefficient_mJ_per_K2_per_mol_of_atoms": 1.46, "density_g_per_cm3": 6.3, "volume_Å3_per_atom": 19.27, "magnetic_order": "none", "list_of_orders": [{"order": "parallel spins", "energy_meV_per_magnetic_atom": -0.5}, {"order": "no moments", "energy_meV_per_magnetic_atom": 0}], "dimensions_of_bonding": 3, "is_polar": false, "nearest_neighbours_Å": {"Si–Si": 2.49, "Zr–Si": 2.77, "Zr–Ge": 2.78}, "neighbours": {"Zr1": "4 Si (2 at 2.82 and 2 at 2.83 Å), 2 Ge at 2.82 Å and 8 Zr (4 at 3.21 and 4 at 3.22 Å)", "Zr2": "3 Si (1 at 2.77, 1 at 2.79 and 1 at 2.81 Å), 3 Ge (1 at 2.78, 1 at 2.82 and 1 at 2.83 Å) and 9 Zr at 3.21 to 3.75 Å", "Ge": "7 Zr (2 at 2.78, 3 at 2.82 and 2 at 2.83 Å)", "Si": "1 Si at 2.49 Å and 8 Zr at 2.77 to 2.83 Å"}, "shortest_distances_of_other_pairs_Å": {"Ge–Ge": 3.75, "Ge–Si": 3.98}, "lowest_mixture_of_other_formulas": [{"formula": "Zr5Ge4", "space_group": "P4_12_12", "share_of_atoms": 0.5, "formation_energy_eV_per_atom": -0.921, "structure_is_from": "the Materials Project"}, {"formula": "Zr3Si2", "space_group": "P4/mbm", "share_of_atoms": 0.278, "formation_energy_eV_per_atom": -0.928, "structure_is_from": "the Materials Project"}, {"formula": "ZrSi", "space_group": "Cmcm", "share_of_atoms": 0.222, "formation_energy_eV_per_atom": -0.98, "structure_is_from": "the Materials Project"}], "energy_above_that_mixture_meV_per_atom": 25}, "structure": {"cell": {"a": 13.677, "b": 7.143, "c": 7.101}, "sites": [["Zr", "4a", 0, 0, 0], ["Zr", "16g", 0.1338, 0.1707, 0.3312], ["Ge", "8d", 0.2061, 0, 0], ["Si", "8f", 0, 0.1236, 0.6234]], "relaxed_in": "r²SCAN", "before_relaxation": {"source": "a calculated one from the Alexandria database", "space_group": "Cmce", "cell": {"a": 13.736, "b": 7.159, "c": 7.112}, "sites": [["Zr", "4a", 0, 0, 0], ["Zr", "16g", 0.1337, 0.171, 0.3306], ["Ge", "8d", 0.2068, 0, 0], ["Si", "8f", 0, 0.1237, 0.6237]]}}, "notes_on_the_results": {"notes": ["In a separate calculation of its elastic constants at 0 K, a strain lowered the structure's energy, so it came out mechanically unstable. These values are for it undistorted.", "The relaxed crystal is itself among the listed phases, one from Alexandria.", "This is the lowest state found from nine collinear starts. The list's distances and energies, per Zr, are from rougher runs with fewer k-points, on the structure relaxed from parallel spins. With the two compared states relaxed and with the full k-points, the lowest of them loses its moments."]}, "run_times": {"relaxation_and_ground_state": ["The learned potential PET-MAD, first guess at the structure, which DFT may not use (18 atoms): 13 s on 4 vCPUs (AMD EPYC).", "r²SCAN single point, 7 runs (18 atoms, spin-polarised): from 13 s to 1.7 min (both of those: 96 k-points, light settings) on 16 vCPUs, summing to 5.0 min.", "r²SCAN single point, 8 runs (18 atoms): from 14 s (96 k-points, light settings) to 4.5 min (256 k-points, spin-polarised) on 4 vCPUs, summing to 12 min.", "r²SCAN relaxation (18 atoms, 128 k-points, 5 steps): 13 s on 16 vCPUs (AMD EPYC).", "r²SCAN relaxation (18 atoms, 128 k-points, spin-polarised, 3 steps): 59 s on 4 vCPUs (AMD EPYC 9R45).", "r²SCAN single point with band energies (18 atoms, 128 k-points, bands at 127 k-points): 2.1 min on 4 vCPUs (Intel Xeon Platinum 8259CL).", "Together these used 2.4 vCPU-hours."]}}